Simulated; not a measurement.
{"material": "amorphous Ho₀.₈Ta₀.₂O₁.₇ on GaN", "family": "amorphous insulators on GaN and silicon carbide", "design": {"channel": "GaN", "host": "Ho", "guest": "Ta", "share": 0.2, "nitrogen": 0}, "what": "one periodic stack of amorphous Ho₀.₈Ta₀.₂O₁.₇ and GaN(0001), with two interfaces", "formula": "Ga120Ho32Ta8H18N120O77", "method": "Quenched from the melt with the learned potential PET-MAD, and partly relaxed in r²SCAN (our DFT code) with the channel's inner planes held. The barriers use this stack's line-up, HSE06 edges for the channel, and dielectric-dependent PBE0 edges for the vibrating glass. The channel is two mirrored halves, whose backs are capped with hydrogen and face each other across a gap.", "check_against_measurements": {"summary": "Barriers for holes were compared with 18 photoemission values from three groups, mostly of simple oxides on GaN. A change of insulator within one group's values was 0.63 eV off, against 1.03 eV for predicting no change, but among the metal oxides alone it was hardly better than predicting no change. Barriers for electrons failed the same check (1.6 eV off, no better than no change), and oxynitrides, the interface's own dipole and the other properties are unchecked.", "properties": {"barrier for holes": {"bar": "missed, with an error in a change of 0.63 eV, where 0.5 was allowed and predicting no change gives 1.03", "least_change_taken_as_resolved": "0.65 eV"}}, "failed": {"barrier for electrons": "an error in a change of 1.63 eV, against a bar of 0.50 and 1.60 for predicting no change"}}, "caveats": ["The learned potential treated Ho as Y. DFT has Ho with its 4f shell in the core, so the edges leave out any 4f levels.", "The hybrid's gaps of these glasses can miss those of real films by about 2 eV either way. Silica's is 9.9 eV against a measured 8.9 (Afanas'ev and Stesmans, 2000), and MgO's barriers on GaN are 2.3 eV for holes and 0.1 for electrons, against a measured 1.2 and 2.8 (Supardan and colleagues, 2019)."], "caution": "Some of these results are doubtful; see the notes after them.", "quench_ps": 13.8, "barriers_ev": {"electrons": 1.414, "holes": 1.294}, "r2scan_gap_at_one_k_point_ev": 2.134, "largest_force_left_ev_angstrom": 0.933, "structure_from_learned_potential": {"lattice_angstrom": [[9.567, 5.524, 0.0], [-9.567, 5.524, 0.0], [0.0, 0.0, 47.937]], "sites_fractional": [["Ga", 0.0085, 0.5008, 0.5861], ["Ga", 0.163, 0.8305, 0.5838], ["Ga", 0.9998, 0.9996, 0.577], ["Ga", 0.1638, 0.3292, 0.5837], ["Ga", 0.3368, 0.6801, 0.5861], ["Ga", 0.3371, 0.1601, 0.588], ["Ga", 0.4876, 0.4963, 0.5876], ["Ga", 0.6674, 0.8302, 0.5866], ["Ga", 0.5133, 0.0068, 0.5844], ["Ga", 0.6716, 0.3378, 0.5887], ["Ga", 0.8308, 0.6631, 0.5862], ["Ga", 0.8358, 0.1706, 0.5858], ["N", 0.1675, 0.6681, 0.571], ["N", 0.3372, 0.9967, 0.5723], ["N", 0.1716, 0.1636, 0.5713], ["N", 0.3285, 0.5042, 0.5723], ["N", 0.5072, 0.8368, 0.5716], ["N", 0.4988, 0.333, 0.5745], ["N", 0.6617, 0.6608, 0.573], ["N", 0.832, 0.9995, 0.5719], ["N", 0.6725, 0.1749, 0.5714], ["N", 0.8397, 0.5025, 0.5728], ["N", 0.9959, 0.8306, 0.571], ["N", 0.0003, 0.3316, 0.5709], ["Ga", 0.1667, 0.6658, 0.531], ["Ga", 0.3343, 0.0001, 0.5316], ["Ga", 0.1698, 0.1683, 0.5303], ["Ga", 0.3336, 0.5016, 0.5317], ["Ga", 0.5005, 0.8334, 0.5313], ["Ga", 0.5006, 0.3337, 0.5328], ["Ga", 0.6655, 0.6654, 0.5321], ["Ga", 0.8305, 1.0, 0.5306], ["Ga", 0.6675, 0.1687, 0.5313], ["Ga", 0.8341, 0.4995, 0.5321], ["Ga", 0.9991, 0.8306, 0.5301], ["Ga", 0.9996, 0.3334, 0.531], ["N", 0.0, 0.5, 0.5178], ["N", 0.1667, 0.8333, 0.5178], ["N", 0.0, 0.0, 0.5178], ["N", 0.1667, 0.3333, 0.5178], ["N", 0.3333, 0.6667, 0.5178], ["N", 0.3333, 0.1667, 0.5178], ["N", 0.5, 0.5, 0.5178], ["N", 0.6667, 0.8333, 0.5178], ["N", 0.5, 0.0, 0.5178], ["N", 0.6667, 0.3333, 0.5178], ["N", 0.8333, 0.6667, 0.5178], ["N", 0.8333, 0.1667, 0.5178], ["Ga", 0.0, 0.5, 0.4769], ["Ga", 0.1667, 0.8333, 0.4769], ["Ga", 0.0, 0.0, 0.4769], ["Ga", 0.1667, 0.3333, 0.4769], ["Ga", 0.3333, 0.6667, 0.4769], ["Ga", 0.3333, 0.1667, 0.4769], ["Ga", 0.5, 0.5, 0.4769], ["Ga", 0.6667, 0.8333, 0.4769], ["Ga", 0.5, 0.0, 0.4769], ["Ga", 0.6667, 0.3333, 0.4769], ["Ga", 0.8333, 0.6667, 0.4769], ["Ga", 0.8333, 0.1667, 0.4769], ["N", 0.1667, 0.6667, 0.4636], ["N", 0.3333, 1.0, 0.4636], ["N", 0.1667, 0.1667, 0.4636], ["N", 0.3333, 0.5, 0.4636], ["N", 0.5, 0.8333, 0.4636], ["N", 0.5, 0.3333, 0.4636], ["N", 0.6667, 0.6667, 0.4636], ["N", 0.8333, 1.0, 0.4636], ["N", 0.6667, 0.1667, 0.4636], ["N", 0.8333, 0.5, 0.4636], ["N", 0.0, 0.8333, 0.4636], ["N", 1.0, 0.3333, 0.4636], ["Ga", 0.1667, 0.6667, 0.4228], ["Ga", 0.3333, 1.0, 0.4228], ["Ga", 0.1667, 0.1667, 0.4228], ["Ga", 0.3333, 0.5, 0.4228], ["Ga", 0.5, 0.8333, 0.4228], ["Ga", 0.5, 0.3333, 0.4228], ["Ga", 0.6667, 0.6667, 0.4228], ["Ga", 0.8333, 1.0, 0.4228], ["Ga", 0.6667, 0.1667, 0.4228], ["Ga", 0.8333, 0.5, 0.4228], ["Ga", 0.0, 0.8333, 0.4228], ["Ga", 1.0, 0.3333, 0.4228], ["N", 0.0, 0.5, 0.4094], ["N", 0.1667, 0.8333, 0.4094], ["N", 0.0, 0.0, 0.4094], ["N", 0.1667, 0.3333, 0.4094], ["N", 0.3333, 0.6667, 0.4094], ["N", 0.3333, 0.1667, 0.4094], ["N", 0.5, 0.5, 0.4094], ["N", 0.6667, 0.8333, 0.4094], ["N", 0.5, 0.0, 0.4094], ["N", 0.6667, 0.3333, 0.4094], ["N", 0.8333, 0.6667, 0.4094], ["N", 0.8333, 0.1667, 0.4094], ["Ga", 0.0, 0.5, 0.3686], ["Ga", 0.1667, 0.8333, 0.3686], ["Ga", 0.0, 0.0, 0.3686], ["Ga", 0.1667, 0.3333, 0.3686], ["Ga", 0.3333, 0.6667, 0.3686], ["Ga", 0.3333, 0.1667, 0.3686], ["Ga", 0.5, 0.5, 0.3686], ["Ga", 0.6667, 0.8333, 0.3686], ["Ga", 0.5, 0.0, 0.3686], ["Ga", 0.6667, 0.3333, 0.3686], ["Ga", 0.8333, 0.6667, 0.3686], ["Ga", 0.8333, 0.1667, 0.3686], ["N", 0.1667, 0.6667, 0.3552], ["N", 0.3333, 1.0, 0.3552], ["N", 0.1667, 0.1667, 0.3552], ["N", 0.3333, 0.5, 0.3552], ["N", 0.5, 0.8333, 0.3552], ["N", 0.5, 0.3333, 0.3552], ["N", 0.6667, 0.6667, 0.3552], ["N", 0.8333, 1.0, 0.3552], ["N", 0.6667, 0.1667, 0.3552], ["N", 0.8333, 0.5, 0.3552], ["N", 0.0, 0.8333, 0.3552], ["N", 1.0, 0.3333, 0.3552], ["H", 0.3333, 1.0, 0.334], ["H", 0.1667, 0.1667, 0.334], ["H", 0.3333, 0.5, 0.334], ["H", 0.5, 0.8333, 0.334], ["H", 0.6667, 0.6667, 0.334], ["H", 0.6667, 0.1667, 0.334], ["H", 0.8333, 0.5, 0.334], ["H", 0.0, 0.8333, 0.334], ["H", 1.0, 0.3333, 0.334], ["Ga", 0.0021, 0.5002, 0.0065], ["Ga", 0.1726, 0.8329, 0.0009], ["Ga", 0.9956, 0.0056, 0.0033], ["Ga", 0.1748, 0.3362, 0.9985], ["Ga", 0.3401, 0.673, 0.9963], ["Ga", 0.3256, 0.156, 0.9984], ["Ga", 0.495, 0.493, 0.9969], ["Ga", 0.6672, 0.8352, 0.0068], ["Ga", 0.5056, 0.0096, 0.9979], ["Ga", 0.668, 0.3389, 0.9987], ["Ga", 0.8359, 0.6697, 0.9985], ["Ga", 0.8295, 0.1701, 0.002], ["N", 0.1718, 0.6651, 0.0135], ["N", 0.3366, 0.9985, 0.0139], ["N", 0.1673, 0.1689, 0.0142], ["N", 0.3378, 0.5063, 0.0118], ["N", 0.5014, 0.8391, 0.0128], ["N", 0.4956, 0.3289, 0.012], ["N", 0.665, 0.6641, 0.012], ["N", 0.8282, 0.0036, 0.0163], ["N", 0.6658, 0.1744, 0.0141], ["N", 0.8363, 0.505, 0.0136], ["N", 0.0016, 0.8354, 0.0128], ["N", 0.0054, 0.3345, 0.0136], ["Ga", 0.1693, 0.668, 0.0546], ["Ga", 0.3345, 0.001, 0.054], ["Ga", 0.1683, 0.1679, 0.0543], ["Ga", 0.3343, 0.5013, 0.0529], ["Ga", 0.4981, 0.8344, 0.0542], ["Ga", 0.4988, 0.3321, 0.0531], ["Ga", 0.6658, 0.6641, 0.0541], ["Ga", 0.8335, 0.0013, 0.0562], ["Ga", 0.6654, 0.1673, 0.0542], ["Ga", 0.832, 0.5, 0.0547], ["Ga", 0.0004, 0.8331, 0.0539], ["Ga", 0.0016, 0.3322, 0.0548], ["N", 0.0, 0.5, 0.0675], ["N", 0.1667, 0.8333, 0.0675], ["N", 0.0, 0.0, 0.0675], ["N", 0.1667, 0.3333, 0.0675], ["N", 0.3333, 0.6667, 0.0675], ["N", 0.3333, 0.1667, 0.0675], ["N", 0.5, 0.5, 0.0675], ["N", 0.6667, 0.8333, 0.0675], ["N", 0.5, 0.0, 0.0675], ["N", 0.6667, 0.3333, 0.0675], ["N", 0.8333, 0.6667, 0.0675], ["N", 0.8333, 0.1667, 0.0675], ["Ga", 0.0, 0.5, 0.1084], ["Ga", 0.1667, 0.8333, 0.1084], ["Ga", 0.0, 0.0, 0.1084], ["Ga", 0.1667, 0.3333, 0.1084], ["Ga", 0.3333, 0.6667, 0.1084], ["Ga", 0.3333, 0.1667, 0.1084], ["Ga", 0.5, 0.5, 0.1084], ["Ga", 0.6667, 0.8333, 0.1084], ["Ga", 0.5, 0.0, 0.1084], ["Ga", 0.6667, 0.3333, 0.1084], ["Ga", 0.8333, 0.6667, 0.1084], ["Ga", 0.8333, 0.1667, 0.1084], ["N", 0.1667, 0.6667, 0.1217], ["N", 0.3333, 1.0, 0.1217], ["N", 0.1667, 0.1667, 0.1217], ["N", 0.3333, 0.5, 0.1217], ["N", 0.5, 0.8333, 0.1217], ["N", 0.5, 0.3333, 0.1217], ["N", 0.6667, 0.6667, 0.1217], ["N", 0.8333, 1.0, 0.1217], ["N", 0.6667, 0.1667, 0.1217], ["N", 0.8333, 0.5, 0.1217], ["N", 0.0, 0.8333, 0.1217], ["N", 1.0, 0.3333, 0.1217], ["Ga", 0.1667, 0.6667, 0.1625], ["Ga", 0.3333, 1.0, 0.1625], ["Ga", 0.1667, 0.1667, 0.1625], ["Ga", 0.3333, 0.5, 0.1625], ["Ga", 0.5, 0.8333, 0.1625], ["Ga", 0.5, 0.3333, 0.1625], ["Ga", 0.6667, 0.6667, 0.1625], ["Ga", 0.8333, 1.0, 0.1625], ["Ga", 0.6667, 0.1667, 0.1625], ["Ga", 0.8333, 0.5, 0.1625], ["Ga", 0.0, 0.8333, 0.1625], ["Ga", 1.0, 0.3333, 0.1625], ["N", 0.0, 0.5, 0.1759], ["N", 0.1667, 0.8333, 0.1759], ["N", 0.0, 0.0, 0.1759], ["N", 0.1667, 0.3333, 0.1759], ["N", 0.3333, 0.6667, 0.1759], ["N", 0.3333, 0.1667, 0.1759], ["N", 0.5, 0.5, 0.1759], ["N", 0.6667, 0.8333, 0.1759], ["N", 0.5, 0.0, 0.1759], ["N", 0.6667, 0.3333, 0.1759], ["N", 0.8333, 0.6667, 0.1759], ["N", 0.8333, 0.1667, 0.1759], ["Ga", 0.0, 0.5, 0.2167], ["Ga", 0.1667, 0.8333, 0.2167], ["Ga", 0.0, 0.0, 0.2167], ["Ga", 0.1667, 0.3333, 0.2167], ["Ga", 0.3333, 0.6667, 0.2167], ["Ga", 0.3333, 0.1667, 0.2167], ["Ga", 0.5, 0.5, 0.2167], ["Ga", 0.6667, 0.8333, 0.2167], ["Ga", 0.5, 0.0, 0.2167], ["Ga", 0.6667, 0.3333, 0.2167], ["Ga", 0.8333, 0.6667, 0.2167], ["Ga", 0.8333, 0.1667, 0.2167], ["N", 0.1667, 0.6667, 0.2301], ["N", 0.3333, 1.0, 0.2301], ["N", 0.1667, 0.1667, 0.2301], ["N", 0.3333, 0.5, 0.2301], ["N", 0.5, 0.8333, 0.2301], ["N", 0.5, 0.3333, 0.2301], ["N", 0.6667, 0.6667, 0.2301], ["N", 0.8333, 1.0, 0.2301], ["N", 0.6667, 0.1667, 0.2301], ["N", 0.8333, 0.5, 0.2301], ["N", 0.0, 0.8333, 0.2301], ["N", 1.0, 0.3333, 0.2301], ["H", 0.3333, 1.0, 0.2513], ["H", 0.1667, 0.1667, 0.2513], ["H", 0.3333, 0.5, 0.2513], ["H", 0.5, 0.8333, 0.2513], ["H", 0.6667, 0.6667, 0.2513], ["H", 0.6667, 0.1667, 0.2513], ["H", 0.8333, 0.5, 0.2513], ["H", 0.0, 0.8333, 0.2513], ["H", 1.0, 0.3333, 0.2513], ["Ho", 0.0241, 0.6171, 0.8996], ["Ho", 0.5452, 0.2427, 0.873], ["O", 0.8031, 0.5954, 0.9032], ["Ho", 0.5392, 0.3745, 0.8073], ["O", 0.7657, 0.7831, 0.7446], ["O", 0.0936, 0.0766, 0.9188], ["O", 0.1659, 0.3033, 0.621], ["O", 0.9905, 0.364, 0.7951], ["Ta", 0.1476, 0.9854, 0.7038], ["Ta", 0.5552, 0.7047, 0.7672], ["O", 0.2602, 0.0255, 0.7398], ["O", 0.9716, 0.061, 0.7855], ["O", 0.3838, 0.6445, 0.7829], ["O", 0.0033, 0.031, 0.7305], ["O", 0.6862, 0.8926, 0.7837], ["O", 0.7034, 0.359, 0.6258], ["Ho", 0.991, 0.316, 0.885], ["O", 0.3187, 0.1179, 0.6257], ["O", 0.5511, 0.4888, 0.6887], ["O", 0.946, 0.6368, 0.8176], ["Ho", 0.9032, 0.0295, 0.831], ["O", 0.3263, 0.1895, 0.8821], ["O", 0.2758, 0.103, 0.9619], ["Ta", 0.0522, 0.6053, 0.7136], ["Ho", 0.9869, 0.1746, 0.9413], ["O", 0.6329, 0.7809, 0.6889], ["O", 0.2734, 0.1763, 0.6949], ["O", 0.1274, 0.8511, 0.909], ["O", 0.5252, 0.1842, 0.8262], ["O", 0.2203, 0.3715, 0.9039], ["Ho", 0.2149, 0.8253, 0.7568], ["O", 0.0635, 0.181, 0.8584], ["Ho", 0.6539, 0.6544, 0.8749], ["O", 0.2451, 0.7033, 0.7188], ["Ta", 0.1061, 0.8162, 0.8202], ["Ho", 0.8507, 0.6448, 0.7733], ["O", 0.4843, 0.8798, 0.848], ["O", 0.0154, 0.5939, 0.756], ["O", 0.9589, 0.4189, 0.9202], ["O", 0.8155, 0.176, 0.6788], ["O", 0.053, 0.9416, 0.8339], ["Ho", 0.2158, 0.4288, 0.7907], ["O", 0.5054, 0.5867, 0.734], ["O", 0.759, 0.5322, 0.7326], ["O", 0.2492, 0.4863, 0.8333], ["O", 0.3521, 0.591, 0.6848], ["Ta", 0.6768, 0.5262, 0.9352], ["O", 0.8278, 0.1279, 0.9081], ["Ho", 0.3451, 0.8813, 0.9328], ["O", 0.0445, 0.7802, 0.7197], ["Ta", 0.4653, 0.768, 0.7016], ["O", 0.2699, 0.6926, 0.9042], ["O", 0.0269, 0.9824, 0.6735], ["O", 0.5283, 0.0604, 0.9018], ["O", 0.4354, 0.5984, 0.8769], ["Ho", 0.672, 0.0201, 0.8744], ["O", 0.046, 0.4872, 0.6234], ["O", 0.4914, 0.468, 0.9585], ["Ho", 0.2467, 0.5072, 0.6421], ["Ho", 0.3196, 0.2568, 0.9304], ["Ho", 0.2985, 0.6773, 0.8578], ["O", 0.1705, 0.8114, 0.9634], ["O", 0.2152, 0.9051, 0.6787], ["Ta", 0.845, 0.9834, 0.7563], ["O", 0.7666, 0.8766, 0.8631], ["O", 0.7482, 0.4072, 0.7895], ["O", 0.5424, 0.0205, 0.6225], ["O", 0.9447, 0.9965, 0.9671], ["O", 0.827, 0.6749, 0.6244], ["O", 0.5512, 0.4397, 0.8507], ["O", 0.1593, 0.3276, 0.6775], ["O", 0.9898, 0.4094, 0.7198], ["O", 0.478, 0.9051, 0.6779], ["Ho", 0.3364, 0.401, 0.7078], ["O", 0.8398, 0.1684, 0.6236], ["Ho", 0.8723, 0.3971, 0.8292], ["O", 0.6812, 0.8315, 0.6252], ["O", 0.2039, 0.3163, 0.7463], ["Ho", 0.306, 0.3685, 0.8608], ["Ho", 0.6991, 0.2132, 0.9335], ["O", 0.8241, 0.1316, 0.7443], ["Ho", 0.9802, 0.2135, 0.7049], ["O", 0.1758, 0.8007, 0.8546], ["Ho", 0.6866, 0.9985, 0.6499], ["Ho", 0.5337, 0.0004, 0.8128], ["Ho", 0.0441, 0.8937, 0.9462], ["Ho", 0.3668, 0.5768, 0.9237], ["O", 0.1385, 0.8212, 0.6216], ["O", 0.2869, 0.8707, 0.8005], ["O", 0.3137, 0.2906, 0.799], ["Ho", 0.9925, 0.7573, 0.6549], ["O", 0.5203, 0.035, 0.9603], ["O", 0.6968, 0.3849, 0.9613], ["O", 0.8099, 0.6958, 0.6822], ["O", 0.8294, 0.6732, 0.9597], ["O", 0.1888, 0.3302, 0.9606], ["Ta", 0.6883, 0.6255, 0.7117], ["Ho", 0.6416, 0.6418, 0.6475], ["Ho", 0.1826, 0.1303, 0.7671], ["O", 0.0378, 0.5081, 0.8621], ["O", 0.8278, 0.1899, 0.9651], ["Ho", 0.3431, 0.9182, 0.6415], ["O", 0.0539, 0.8495, 0.7802], ["O", 0.562, 0.3484, 0.9154], ["Ho", 0.1898, 0.1719, 0.65], ["O", 0.4522, 0.5074, 0.6256], ["O", 0.3682, 0.7076, 0.959], ["O", 0.6023, 0.6378, 0.9196], ["O", 0.3375, 0.7169, 0.624], ["O", 0.5199, 0.8307, 0.7394], ["Ho", 0.1283, 0.007, 0.8789], ["O", 0.7526, 0.1034, 0.8298], ["Ho", 0.8731, 0.3569, 0.76], ["O", 0.7637, 0.2796, 0.869], ["O", 0.9921, 0.5738, 0.6763], ["O", 0.6254, 0.6004, 0.7876], ["Ho", 0.8618, 0.3517, 0.6474]]}, "structure_after_r2scan": {"lattice_angstrom": [[9.567, 5.524, 0.0], [-9.567, 5.524, 0.0], [0.0, 0.0, 47.937]], "sites_fractional": [["Ga", 0.0074, 0.5005, 0.5864], ["Ga", 0.1603, 0.8293, 0.5843], ["Ga", 0.9991, 0.0001, 0.5774], ["Ga", 0.1634, 0.33, 0.584], ["Ga", 0.3355, 0.6802, 0.5861], ["Ga", 0.3347, 0.1599, 0.5882], ["Ga", 0.4871, 0.4975, 0.5878], ["Ga", 0.6663, 0.8314, 0.5869], ["Ga", 0.511, 0.0065, 0.5844], ["Ga", 0.6709, 0.3373, 0.5887], ["Ga", 0.8288, 0.6633, 0.5867], ["Ga", 0.8342, 0.1709, 0.5858], ["N", 0.166, 0.668, 0.5711], ["N", 0.3346, 0.9961, 0.5726], ["N", 0.1706, 0.1645, 0.5716], ["N", 0.3279, 0.5047, 0.5724], ["N", 0.5059, 0.8371, 0.5717], ["N", 0.4979, 0.3332, 0.5748], ["N", 0.6609, 0.6621, 0.5732], ["N", 0.8312, 0.0, 0.5721], ["N", 0.6708, 0.1743, 0.5714], ["N", 0.8388, 0.5032, 0.5731], ["N", 0.9941, 0.8305, 0.5713], ["N", 0.9996, 0.3317, 0.5711], ["Ga", 0.1665, 0.6658, 0.5311], ["Ga", 0.334, 0.9999, 0.5318], ["Ga", 0.1698, 0.1685, 0.5305], ["Ga", 0.3334, 0.5017, 0.5318], ["Ga", 0.5004, 0.8335, 0.5314], ["Ga", 0.5005, 0.3337, 0.533], ["Ga", 0.6654, 0.6656, 0.5322], ["Ga", 0.8304, 0.0001, 0.5307], ["Ga", 0.6673, 0.1686, 0.5314], ["Ga", 0.8341, 0.4998, 0.5323], ["Ga", 0.9989, 0.8305, 0.5303], ["Ga", 0.9996, 0.3335, 0.5311], ["N", 0.0, 0.5, 0.5178], ["N", 0.1667, 0.8333, 0.5178], ["N", 0.0, 0.0, 0.5178], ["N", 0.1667, 0.3333, 0.5178], ["N", 0.3333, 0.6667, 0.5178], ["N", 0.3333, 0.1667, 0.5178], ["N", 0.5, 0.5, 0.5178], ["N", 0.6667, 0.8333, 0.5178], ["N", 0.5, 0.0, 0.5178], ["N", 0.6667, 0.3333, 0.5178], ["N", 0.8333, 0.6667, 0.5178], ["N", 0.8333, 0.1667, 0.5178], ["Ga", 0.0, 0.5, 0.4769], ["Ga", 0.1667, 0.8333, 0.4769], ["Ga", 0.0, 0.0, 0.4769], ["Ga", 0.1667, 0.3333, 0.4769], ["Ga", 0.3333, 0.6667, 0.4769], ["Ga", 0.3333, 0.1667, 0.4769], ["Ga", 0.5, 0.5, 0.4769], ["Ga", 0.6667, 0.8333, 0.4769], ["Ga", 0.5, 0.0, 0.4769], ["Ga", 0.6667, 0.3333, 0.4769], ["Ga", 0.8333, 0.6667, 0.4769], ["Ga", 0.8333, 0.1667, 0.4769], ["N", 0.1667, 0.6667, 0.4636], ["N", 0.3333, 1.0, 0.4636], ["N", 0.1667, 0.1667, 0.4636], ["N", 0.3333, 0.5, 0.4636], ["N", 0.5, 0.8333, 0.4636], ["N", 0.5, 0.3333, 0.4636], ["N", 0.6667, 0.6667, 0.4636], ["N", 0.8333, 1.0, 0.4636], ["N", 0.6667, 0.1667, 0.4636], ["N", 0.8333, 0.5, 0.4636], ["N", 0.0, 0.8333, 0.4636], ["N", 1.0, 0.3333, 0.4636], ["Ga", 0.1667, 0.6667, 0.4228], ["Ga", 0.3333, 1.0, 0.4228], ["Ga", 0.1667, 0.1667, 0.4228], ["Ga", 0.3333, 0.5, 0.4228], ["Ga", 0.5, 0.8333, 0.4228], ["Ga", 0.5, 0.3333, 0.4228], ["Ga", 0.6667, 0.6667, 0.4228], ["Ga", 0.8333, 1.0, 0.4228], ["Ga", 0.6667, 0.1667, 0.4228], ["Ga", 0.8333, 0.5, 0.4228], ["Ga", 0.0, 0.8333, 0.4228], ["Ga", 1.0, 0.3333, 0.4228], ["N", 0.0, 0.5, 0.4094], ["N", 0.1667, 0.8333, 0.4094], ["N", 0.0, 0.0, 0.4094], ["N", 0.1667, 0.3333, 0.4094], ["N", 0.3333, 0.6667, 0.4094], ["N", 0.3333, 0.1667, 0.4094], ["N", 0.5, 0.5, 0.4094], ["N", 0.6667, 0.8333, 0.4094], ["N", 0.5, 0.0, 0.4094], ["N", 0.6667, 0.3333, 0.4094], ["N", 0.8333, 0.6667, 0.4094], ["N", 0.8333, 0.1667, 0.4094], ["Ga", 0.0, 0.5, 0.3686], ["Ga", 0.1667, 0.8333, 0.3686], ["Ga", 0.0, 0.0, 0.3686], ["Ga", 0.1667, 0.3333, 0.3686], ["Ga", 0.3333, 0.6667, 0.3686], ["Ga", 0.3333, 0.1667, 0.3686], ["Ga", 0.5, 0.5, 0.3686], ["Ga", 0.6667, 0.8333, 0.3686], ["Ga", 0.5, 0.0, 0.3686], ["Ga", 0.6667, 0.3333, 0.3686], ["Ga", 0.8333, 0.6667, 0.3686], ["Ga", 0.8333, 0.1667, 0.3686], ["N", 0.1667, 0.6667, 0.3552], ["N", 0.3333, 1.0, 0.3552], ["N", 0.1667, 0.1667, 0.3552], ["N", 0.3333, 0.5, 0.3552], ["N", 0.5, 0.8333, 0.3552], ["N", 0.5, 0.3333, 0.3552], ["N", 0.6667, 0.6667, 0.3552], ["N", 0.8333, 1.0, 0.3552], ["N", 0.6667, 0.1667, 0.3552], ["N", 0.8333, 0.5, 0.3552], ["N", 0.0, 0.8333, 0.3552], ["N", 1.0, 0.3333, 0.3552], ["H", 0.3333, 1.0, 0.334], ["H", 0.1667, 0.1667, 0.334], ["H", 0.3333, 0.5, 0.334], ["H", 0.5, 0.8333, 0.334], ["H", 0.6667, 0.6667, 0.334], ["H", 0.6667, 0.1667, 0.334], ["H", 0.8333, 0.5, 0.334], ["H", 0.0, 0.8333, 0.334], ["H", 1.0, 0.3333, 0.334], ["Ga", 0.0008, 0.4975, 0.0064], ["Ga", 0.1704, 0.8282, 0.0013], ["Ga", 0.9944, 0.0043, 0.0013], ["Ga", 0.1708, 0.3303, 0.9961], ["Ga", 0.339, 0.6671, 0.9966], ["Ga", 0.322, 0.1506, 0.9979], ["Ga", 0.4932, 0.4864, 0.9963], ["Ga", 0.6664, 0.8315, 0.0061], ["Ga", 0.5021, 0.0029, 0.9982], ["Ga", 0.6669, 0.3329, 0.9989], ["Ga", 0.8344, 0.6656, 0.9983], ["Ga", 0.8285, 0.1646, 0.0], ["N", 0.1714, 0.6612, 0.0139], ["N", 0.3347, 0.995, 0.014], ["N", 0.1655, 0.1662, 0.0135], ["N", 0.3353, 0.4991, 0.0111], ["N", 0.5001, 0.8343, 0.0129], ["N", 0.4945, 0.3236, 0.0118], ["N", 0.6629, 0.6598, 0.0116], ["N", 0.8279, 0.0002, 0.0155], ["N", 0.6655, 0.1685, 0.0135], ["N", 0.8343, 0.501, 0.0136], ["N", 0.9999, 0.8333, 0.0123], ["N", 0.0025, 0.3302, 0.0125], ["Ga", 0.1691, 0.6673, 0.0547], ["Ga", 0.3344, 0.0007, 0.054], ["Ga", 0.1677, 0.1676, 0.0537], ["Ga", 0.3335, 0.4997, 0.0524], ["Ga", 0.4982, 0.834, 0.0541], ["Ga", 0.4984, 0.3312, 0.0528], ["Ga", 0.6654, 0.6635, 0.0538], ["Ga", 0.8337, 0.0012, 0.0555], ["Ga", 0.6658, 0.1668, 0.0538], ["Ga", 0.8318, 0.4998, 0.0546], ["Ga", 0.0, 0.8335, 0.0535], ["Ga", 0.0013, 0.3312, 0.0541], ["N", 0.0, 0.5, 0.0675], ["N", 0.1667, 0.8333, 0.0675], ["N", 0.0, 0.0, 0.0675], ["N", 0.1667, 0.3333, 0.0675], ["N", 0.3333, 0.6667, 0.0675], ["N", 0.3333, 0.1667, 0.0675], ["N", 0.5, 0.5, 0.0675], ["N", 0.6667, 0.8333, 0.0675], ["N", 0.5, 0.0, 0.0675], ["N", 0.6667, 0.3333, 0.0675], ["N", 0.8333, 0.6667, 0.0675], ["N", 0.8333, 0.1667, 0.0675], ["Ga", 0.0, 0.5, 0.1084], ["Ga", 0.1667, 0.8333, 0.1084], ["Ga", 0.0, 0.0, 0.1084], ["Ga", 0.1667, 0.3333, 0.1084], ["Ga", 0.3333, 0.6667, 0.1084], ["Ga", 0.3333, 0.1667, 0.1084], ["Ga", 0.5, 0.5, 0.1084], ["Ga", 0.6667, 0.8333, 0.1084], ["Ga", 0.5, 0.0, 0.1084], ["Ga", 0.6667, 0.3333, 0.1084], ["Ga", 0.8333, 0.6667, 0.1084], ["Ga", 0.8333, 0.1667, 0.1084], ["N", 0.1667, 0.6667, 0.1217], ["N", 0.3333, 1.0, 0.1217], ["N", 0.1667, 0.1667, 0.1217], ["N", 0.3333, 0.5, 0.1217], ["N", 0.5, 0.8333, 0.1217], ["N", 0.5, 0.3333, 0.1217], ["N", 0.6667, 0.6667, 0.1217], ["N", 0.8333, 1.0, 0.1217], ["N", 0.6667, 0.1667, 0.1217], ["N", 0.8333, 0.5, 0.1217], ["N", 0.0, 0.8333, 0.1217], ["N", 1.0, 0.3333, 0.1217], ["Ga", 0.1667, 0.6667, 0.1625], ["Ga", 0.3333, 1.0, 0.1625], ["Ga", 0.1667, 0.1667, 0.1625], ["Ga", 0.3333, 0.5, 0.1625], ["Ga", 0.5, 0.8333, 0.1625], ["Ga", 0.5, 0.3333, 0.1625], ["Ga", 0.6667, 0.6667, 0.1625], ["Ga", 0.8333, 1.0, 0.1625], ["Ga", 0.6667, 0.1667, 0.1625], ["Ga", 0.8333, 0.5, 0.1625], ["Ga", 0.0, 0.8333, 0.1625], ["Ga", 1.0, 0.3333, 0.1625], ["N", 0.0, 0.5, 0.1759], ["N", 0.1667, 0.8333, 0.1759], ["N", 0.0, 0.0, 0.1759], ["N", 0.1667, 0.3333, 0.1759], ["N", 0.3333, 0.6667, 0.1759], ["N", 0.3333, 0.1667, 0.1759], ["N", 0.5, 0.5, 0.1759], ["N", 0.6667, 0.8333, 0.1759], ["N", 0.5, 0.0, 0.1759], ["N", 0.6667, 0.3333, 0.1759], ["N", 0.8333, 0.6667, 0.1759], ["N", 0.8333, 0.1667, 0.1759], ["Ga", 0.0, 0.5, 0.2167], ["Ga", 0.1667, 0.8333, 0.2167], ["Ga", 0.0, 0.0, 0.2167], ["Ga", 0.1667, 0.3333, 0.2167], ["Ga", 0.3333, 0.6667, 0.2167], ["Ga", 0.3333, 0.1667, 0.2167], ["Ga", 0.5, 0.5, 0.2167], ["Ga", 0.6667, 0.8333, 0.2167], ["Ga", 0.5, 0.0, 0.2167], ["Ga", 0.6667, 0.3333, 0.2167], ["Ga", 0.8333, 0.6667, 0.2167], ["Ga", 0.8333, 0.1667, 0.2167], ["N", 0.1667, 0.6667, 0.2301], ["N", 0.3333, 1.0, 0.2301], ["N", 0.1667, 0.1667, 0.2301], ["N", 0.3333, 0.5, 0.2301], ["N", 0.5, 0.8333, 0.2301], ["N", 0.5, 0.3333, 0.2301], ["N", 0.6667, 0.6667, 0.2301], ["N", 0.8333, 1.0, 0.2301], ["N", 0.6667, 0.1667, 0.2301], ["N", 0.8333, 0.5, 0.2301], ["N", 0.0, 0.8333, 0.2301], ["N", 1.0, 0.3333, 0.2301], ["H", 0.3333, 1.0, 0.2513], ["H", 0.1667, 0.1667, 0.2513], ["H", 0.3333, 0.5, 0.2513], ["H", 0.5, 0.8333, 0.2513], ["H", 0.6667, 0.6667, 0.2513], ["H", 0.6667, 0.1667, 0.2513], ["H", 0.8333, 0.5, 0.2513], ["H", 0.0, 0.8333, 0.2513], ["H", 1.0, 0.3333, 0.2513], ["Ho", 0.0234, 0.5769, 0.9033], ["Ho", 0.5376, 0.2162, 0.8709], ["O", 0.8103, 0.5681, 0.9051], ["Ho", 0.5312, 0.3656, 0.8079], ["O", 0.7544, 0.7926, 0.7463], ["O", 0.0932, 0.0634, 0.9162], ["O", 0.1672, 0.308, 0.6215], ["O", 0.9959, 0.3881, 0.7966], ["Ta", 0.1452, 0.9915, 0.7034], ["Ta", 0.5456, 0.7078, 0.7683], ["O", 0.2533, 0.034, 0.7396], ["O", 0.9556, 0.0591, 0.7878], ["O", 0.3707, 0.6415, 0.7829], ["O", 0.9871, 0.0403, 0.7317], ["O", 0.6667, 0.9015, 0.7852], ["O", 0.7047, 0.3563, 0.6257], ["Ho", 0.905, 0.2626, 0.8751], ["O", 0.3085, 0.1156, 0.6258], ["O", 0.5431, 0.4931, 0.6896], ["O", 0.9484, 0.6725, 0.8171], ["Ho", 0.8958, 0.0102, 0.8338], ["O", 0.3196, 0.1602, 0.8809], ["O", 0.265, 0.0893, 0.9619], ["Ta", 0.0434, 0.6126, 0.7139], ["Ho", 0.9812, 0.1734, 0.9357], ["O", 0.6255, 0.7826, 0.6898], ["O", 0.2679, 0.1853, 0.6949], ["O", 0.1278, 0.8253, 0.9109], ["O", 0.5157, 0.1713, 0.824], ["O", 0.2799, 0.3778, 0.9022], ["Ho", 0.2136, 0.8352, 0.7558], ["O", 0.0427, 0.1864, 0.8574], ["Ho", 0.6484, 0.621, 0.8747], ["O", 0.2369, 0.708, 0.7184], ["Ta", 0.1234, 0.8435, 0.8187], ["Ho", 0.8459, 0.6601, 0.7733], ["O", 0.4607, 0.8616, 0.847], ["O", 0.0104, 0.6083, 0.7565], ["O", 0.9513, 0.3638, 0.9159], ["O", 0.8144, 0.1781, 0.679], ["O", 0.0885, 0.9792, 0.8338], ["Ho", 0.2148, 0.4279, 0.7925], ["O", 0.4971, 0.5915, 0.7348], ["O", 0.7558, 0.5466, 0.7334], ["O", 0.2669, 0.4837, 0.835], ["O", 0.3471, 0.5938, 0.685], ["Ta", 0.6805, 0.5032, 0.9354], ["O", 0.7915, 0.09, 0.9051], ["Ho", 0.3312, 0.854, 0.9337], ["O", 0.0397, 0.7905, 0.7192], ["Ta", 0.4567, 0.7712, 0.702], ["O", 0.2587, 0.6655, 0.9061], ["O", 0.0251, 0.9846, 0.6726], ["O", 0.5169, 0.033, 0.9003], ["O", 0.4739, 0.6564, 0.8797], ["Ho", 0.6256, 0.9204, 0.878], ["O", 0.0442, 0.4856, 0.6237], ["O", 0.4902, 0.4515, 0.9581], ["Ho", 0.2436, 0.5095, 0.6425], ["Ho", 0.3223, 0.2404, 0.9281], ["Ho", 0.2896, 0.66, 0.8597], ["O", 0.1647, 0.7983, 0.9642], ["O", 0.2183, 0.9162, 0.679], ["Ta", 0.8322, 0.9933, 0.7578], ["O", 0.7763, 0.8384, 0.8626], ["O", 0.7515, 0.4301, 0.7903], ["O", 0.5361, 0.0207, 0.6225], ["O", 0.9478, 0.9971, 0.9649], ["O", 0.8208, 0.678, 0.625], ["O", 0.5252, 0.4163, 0.8509], ["O", 0.15, 0.3323, 0.6785], ["O", 0.977, 0.4165, 0.7206], ["O", 0.4721, 0.907, 0.6775], ["Ho", 0.3271, 0.4052, 0.7088], ["O", 0.8346, 0.1699, 0.6236], ["Ho", 0.8996, 0.4617, 0.828], ["O", 0.6773, 0.8371, 0.6256], ["O", 0.1942, 0.3192, 0.7471], ["Ho", 0.2767, 0.3249, 0.8595], ["Ho", 0.6732, 0.1745, 0.9335], ["O", 0.8182, 0.1481, 0.7471], ["Ho", 0.9741, 0.2239, 0.7071], ["O", 0.1768, 0.8056, 0.8531], ["Ho", 0.6814, 0.004, 0.6501], ["Ho", 0.5389, 0.9932, 0.8144], ["Ho", 0.0473, 0.8909, 0.9463], ["Ho", 0.3861, 0.5722, 0.9237], ["O", 0.1325, 0.8189, 0.622], ["O", 0.2942, 0.8823, 0.7985], ["O", 0.3063, 0.2844, 0.7987], ["Ho", 0.9863, 0.763, 0.6553], ["O", 0.508, 0.0157, 0.9602], ["O", 0.6969, 0.3638, 0.9611], ["O", 0.8026, 0.7003, 0.6823], ["O", 0.8282, 0.6583, 0.9598], ["O", 0.1782, 0.3205, 0.9581], ["Ta", 0.6795, 0.6336, 0.712], ["Ho", 0.6376, 0.6501, 0.6481], ["Ho", 0.1666, 0.1274, 0.7677], ["O", 0.0464, 0.5083, 0.863], ["O", 0.8214, 0.1684, 0.9628], ["Ho", 0.3373, 0.9179, 0.6414], ["O", 0.0596, 0.8687, 0.7793], ["O", 0.5625, 0.323, 0.9147], ["Ho", 0.1883, 0.1776, 0.651], ["O", 0.4524, 0.5136, 0.6256], ["O", 0.3685, 0.6959, 0.9591], ["O", 0.609, 0.6151, 0.9189], ["O", 0.3326, 0.7172, 0.6239], ["O", 0.5097, 0.8338, 0.7395], ["Ho", 0.1322, 0.9691, 0.88], ["O", 0.7364, 0.0664, 0.843], ["Ho", 0.8723, 0.3725, 0.7618], ["O", 0.7615, 0.3306, 0.8603], ["O", 0.9888, 0.5826, 0.6763], ["O", 0.6169, 0.6056, 0.7884], ["Ho", 0.8619, 0.3531, 0.648]]}, "definitions": "The barrier for holes is the channel's valence edge less the insulator's, and that for electrons is the insulator's conduction edge less the channel's. By our own rule, the glass's valence edge passes over one filled level for every 20 anions, which in oxides usually puts it 0.2 to 0.7 eV under the highest, and with nitrogen can put it further. Its conduction edge passes over up to as many empty levels that are spread over fewer than ten atoms.", "notes_on_the_results": {"known_limit": "Against 12 measured cases on GaN and SiC, ten of this method's conduction edges were within about 0.8 eV, as often high as low. MgO's was about 3 eV too low, and that of an oxide of Al and Ti 1.5 eV too high. So a change in the barrier for electrons between insulators was no better than predicting none. Where our DFT code holds a lanthanide's 4f shell in the core, it uses pslibrary's PAW files with an added f projector. That projector was set by agreement with VASP, so a repeat in VASP isn't wholly independent. "}, "run_times": ["r²SCAN and HSE06 on the channel's crystal in our DFT code (4 atoms): 11 s on 16 vCPUs (Intel Xeon).", "melt, quench and vibrations of the glass with PET-MAD, 6 runs (97 atoms): 1,754 to 2,064 s each on 4 vCPUs (AMD EPYC).", "r²SCAN relaxation of the glass in our DFT code, 6 runs (97 atoms): 87 to 272 s each on 16 vCPUs (AMD EPYC).", "levels of the glass in our DFT code, once with HSE06 and twice with dielectric-dependent PBE0, 6 runs (97 atoms): 202 to 281 s each on 16 vCPUs (AMD EPYC).", "melt and quench of the insulator on the channel with PET-MAD, 10 runs (285 atoms): 1,147 to 1,678 s each on 16 vCPUs (AMD EPYC).", "r²SCAN relaxation of the stack in our DFT code, 10 runs (375 atoms): 529 to 1,719 s each on 16 vCPUs (AMD EPYC, Intel Xeon)."]}